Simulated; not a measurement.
{"formula": "FePtAl2", "space_group": "Fm-3m", "property": "relaxed structure and formation energy", "method": {"name": "r²SCAN", "program": "dft", "known_error": "On magnetic metals in our tests, it missed measured formation enthalpies by 0.08 eV per atom and volumes by 2% on average. Its competing phases and elements may have used any of our builds. Put on one zero, their energies agreed within 0.13 meV per atom in nine of ten, but about one magnetic run in fifty ended in another state."}, "notes": ["A learned potential took the relaxation's first steps, and DFT finished it. No distortion of lower symmetry was looked for, except any that an order of spins or orbitals brings, so the crystal may be unstable against one.", "The values with spin–orbit coupling rest on a further run, with no atom moved and the spins started along c. All the others leave it out.", "The hull is built from a list of measured and predicted phases of these elements, in the same method. Most of those were relaxed by a learned potential and then loosely by DFT, which in a few left the potential's cell as it was.", "In our tests the cohesive energies of 22 transition metals missed by 0.4 eV per atom on average, and a compound carries its elements' errors in proportion.", "The states at the Fermi level are averaged over about 0.1 eV.", "The formation energy is relative to ferromagnetic bcc Fe, fcc Pt and fcc Al.", "r²SCAN puts the magnetic metals Cr, Fe and Co too low in energy beside many of their compounds, so one that has been made can seem unstable, most of all where that element is among its competing phases. In our tests, the formation energies of CoSb, Co₂P, Zr₂Co, HfCo₂, FeGe, FeSi and Cr₃Si lay about 0.1 to 0.2 eV per atom above measured ones, but those of Pt's alloys with Cr or Fe (CrPt₃, FePt, FePt₃ and Fe₃Pt) lay about as far below.", "r²SCAN can give a metal moments that are too large, or that the real one lacks, and can choose the wrong order."], "caution": "Some of these results are doubtful; see the notes after them.", "values": {"formation_energy_eV_per_atom": -0.687, "energy_above_hull_meV_per_atom": 75, "cohesive_energy_eV_per_atom": 5.07, "band_gap_eV": 0.0, "states_at_fermi_level_per_eV_per_atom": 0.32, "unenhanced_sommerfeld_coefficient_mJ_per_K2_per_mol_of_atoms": 0.76, "density_g_per_cm3": 9.59, "volume_Å3_per_atom": 13.2, "magnetic_order": "antiferromagnetic", "kind_of_order_is_decided_in_this_method": true, "net_moment_μB_per_formula_unit": 0.0, "formation_energy_with_spin_orbit_eV_per_atom": -0.678, "band_gap_with_spin_orbit_eV": 0.0, "states_at_fermi_level_with_spin_orbit_per_eV_per_atom": 0.31, "dimensions_of_bonding": 3, "is_polar": false, "nearest_neighbours_Å": {"Fe–Al": 2.58, "Pt–Al": 2.58}, "neighbours": {"Fe": "8 Al at 2.58 Å and 6 Pt at 2.98 Å", "Pt": "8 Al at 2.58 Å and 6 Fe at 2.98 Å", "Al": "4 Fe at 2.58 Å, 4 Pt at 2.58 Å and 6 Al at 2.98 Å"}, "lowest_mixture_of_other_formulas": [{"formula": "Pt2Al3", "space_group": "P-3m1", "share_of_atoms": 0.625, "formation_energy_eV_per_atom": -1.083, "structure_is_from": "the Materials Project"}, {"formula": "Fe2Al", "space_group": "P-3m1", "share_of_atoms": 0.375, "formation_energy_eV_per_atom": -0.227, "structure_is_from": "Alexandria"}], "energy_above_that_mixture_meV_per_atom": 75}, "structure": {"cell": {"a": 5.956}, "sites": [["Fe", "4a", 0, 0, 0], ["Pt", "4b", 0.5, 0.5, 0.5], ["Al", "8c", 0.25, 0.25, 0.25]], "relaxed_in": "r²SCAN", "before_relaxation": {"source": "a calculated one from the Alexandria database", "space_group": "Fm-3m", "cell": {"a": 5.94}, "sites": [["Fe", "4a", 0, 0, 0], ["Pt", "4b", 0.5, 0.5, 0.5], ["Al", "8c", 0.25, 0.25, 0.25]]}}, "notes_on_the_results": {"notes": ["Learned potentials relaxed some other structures of this formula and put them higher, and DFT didn't calculate them, so one may still be lower. The nearest is in space group P4/mmm, and is estimated to lie about 25 meV per atom higher.", "The relaxed crystal is itself among the listed phases, one built by analogy with a form of RuPtAl₂.", "In its magnetic order, a distortion strains the crystal by up to 1.7%, which is averaged out in the structure that is given."]}, "run_times": {"relaxation_and_ground_state": ["The learned potential PET-OMat, first guess at the structure, which DFT may not use (4 atoms): 10 s on 4 vCPUs (Intel Xeon).", "r²SCAN single point, 9 runs: from 3 s (4 atoms, 1,024 k-points, light settings) to 13 s (8 atoms, 810 k-points, spin-polarised) on 4 vCPUs (AMD EPYC), summing to 70 s.", "r²SCAN single point, 3 runs (16 atoms, spin-polarised): from 4 s to 10 s (both of those: 256 k-points, light settings) on 16 vCPUs (AMD EPYC), summing to 23 s.", "r²SCAN relaxation (4 atoms, 9×9×9 k-mesh, spin-polarised, 10 steps): 18 s on 4 vCPUs (AMD EPYC).", "r²SCAN relaxation, 5 runs (spin-polarised): from 7 s (8 atoms, 810 k-points, 5 steps) to 18 s (16 atoms, 200 k-points, 5 steps) on 16 vCPUs, summing to 59 s.", "r²SCAN single point (8 atoms, 512 k-points, spin-polarised, light settings): 27 s on 4 vCPUs (AMD EPYC).", "r²SCAN single point with band energies (16 atoms, 432 k-points, bands at 112 k-points, spin-polarised): 20 s on 16 vCPUs (AMD EPYC).", "r²SCAN single point with density of states (16 atoms, 5×5×5 k-mesh, 10×10×10 k-mesh for the density of states, spin-polarised): 21 s on 16 vCPUs (Intel Xeon).", "r²SCAN+SOC single point with density of states (16 atoms, 5×5×5 k-mesh, 10×10×10 k-mesh for the density of states): 32 s on 16 vCPUs (AMD EPYC).", "Together these used 50 vCPU-minutes."]}}